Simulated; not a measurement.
{"formula": "Pb3O2I2", "space_group": "Pnma", "property": "electric field gradients and quadrupole couplings", "method": {"name": "r²SCAN+rVV10", "program": "dft", "known_error": "In our tests on 74 crystals, 83 quadrupole couplings of various elements lay typically 10% from the measured ones, and within 25% four times in five, though small ones can be far off."}, "notes": ["The gradients are for atoms at rest. Vzz is the tensor's principal value of largest size. A coupling is the size of eQVzz/h, for the isotope's tabulated quadrupole moment Q (Stone, IAEA, INDC(NDS)-0833, 2021). A site's number counts its element's sites in the structure's order.", "Spin–orbit coupling is left out, which can move the gradients at and beside Pb and I. In our tests it moved some heavy elements' by next to nothing, and Bi's in Bi₂Se₃ by over half.", "We haven't compared a gradient at Pb1, Pb2 and Pb3 with measurement, so the known error doesn't cover it.", "The remaining notes are on the crystal's structure and ground state.", "The gap in r²SCAN+rVV10 is typically 20 to 30% too narrow, by our tests.", "With spin–orbit coupling a gap in r²SCAN+rVV10 is usually too narrow, so it needn't be nearer the real one than the gap without."], "caution": "Some of these results are doubtful; see the notes after them.", "values": {"sites": {"Pb1": {"Vzz_1e21_V_per_m2": -9.91, "asymmetry": 0.03}, "Pb2": {"Vzz_1e21_V_per_m2": -42.9, "asymmetry": 0.89}, "Pb3": {"Vzz_1e21_V_per_m2": -28.3, "asymmetry": 0.78}, "O": {"Vzz_1e21_V_per_m2": 2.63, "asymmetry": 0.63, "isotope": "17O", "quadrupole_coupling_size_MHz": 1.63, "highest_NQR_line_MHz": 0.458}, "I1": {"Vzz_1e21_V_per_m2": 16.9, "asymmetry": 0.86, "Vzz_axis": "towards a neighbouring Pb", "isotope": "127I", "quadrupole_coupling_size_MHz": 280, "highest_NQR_line_MHz": 75.9}, "I2": {"Vzz_1e21_V_per_m2": -12.6, "asymmetry": 0.55, "Vzz_axis": "along b", "isotope": "127I", "quadrupole_coupling_size_MHz": 210, "highest_NQR_line_MHz": 59.9}}}, "structure": {"cell": {"a": 17.883, "b": 5.954, "c": 7.481}, "sites": [["Pb", "4c", 0.0279, 0.25, 0.1505], ["Pb", "4c", 0.108, 0.25, 0.7095], ["Pb", "4c", 0.3396, 0.25, 0.5253], ["O", "8d", 0.0742, 0.5001, 0.9171], ["I", "4c", 0.2406, 0.25, 0.169], ["I", "4c", 0.4353, 0.25, 0.9078]], "relaxed_in": "r²SCAN+rVV10", "starting_structure": "a measured one from the Crystallography Open Database"}, "ground_state": {"method": "r²SCAN+rVV10", "program": "dft", "energy_above_hull_meV_per_atom": 0, "magnetic_order": "none"}, "notes_on_the_results": {"notes": ["By Löwdin's projections, I1's p orbital along the axis of Vzz holds 1.69 electrons, and the two across it 1.84 each on average; I2's p orbital along the axis of Vzz holds 1.82 electrons, and the two across it 1.73 each on average. These counts move charge from anions to cations, so they compare only between sites with like neighbours, and to about 0.03 electron. In our tests an imbalance of under 0.2 electron followed the gradient poorly.", "Where the asymmetry is near 1, Vzz's sign and axis say little.", "The remaining notes are on the crystal's structure and ground state.", "The ground state's band edges weren't searched for again with spin–orbit coupling, so its gap with that may be too wide."]}, "run_times": {"this_property": ["r²SCAN+rVV10 single point with electric field gradients (28 atoms, 60 k-points): 27 s on 16 vCPUs (AMD EPYC).", "r²SCAN+rVV10 single point (28 atoms, 60 k-points): 36 s on 16 vCPUs (AMD EPYC).", "Together these used 17 vCPU-minutes."]}}